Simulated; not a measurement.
{"material": "amorphous SiO₂/largely crystalline HfO₂ with an oxide layer of 75% Ta and 25% Mo", "family": "dipole layers between amorphous silica and largely crystalline hafnia", "design": {"dopant": "Mo", "codopant": "Ta", "share": 75}, "added_cations_1e14_per_cm2": {"Mo": 1.81, "Ta": 5.44}, "method": "Learned potentials made this structure. NEP89 quenched the two films, and PET-MAD relaxed them, and then, with every mass set to 25 u, melted the middle of the stack at 5000 K, held it at 3200 K for 4.5 ps, cooled it to 1400 K in 9 ps and then to 100 K, and relaxed it. r²SCAN at 500 eV (PAW, Γ point, dipole correction) then relaxed it for up to 12 steps, towards 0.12 eV/Å. Atoms tagged 0 stayed where the potentials put them, and those tagged 2 moved as one body. The undoped stacks' and crystalline oxides' values were calculated beforehand in the DFT code, with the same PAW files. A threshold shift is the vacuum step of a blank, which is the same stack with a layer of HfO₂, less this stack's.", "check_against_measurements": "This method missed its check: for six elements, differences between mean shifts were 0.32 V off, where 0.25 was allowed and predicting no change gives 0.44. That supports a large change's direction, and not its size. The other quantities are unchecked. No measured shift was compared for Mo.", "limits": "There is no silicon channel, gate metal or fixed charge, and the layer was put at the interface by hand. The potentials have no explicit long-range electrostatics. PET-MAD's energies favour large dipoles more than r²SCAN's do, so it probably exaggerates differences between layers. The slab's free faces can set its gap. The melt's height is fixed by an assumed volume for each oxide, which the added thickness mostly repeats.", "note": "This is one small glass. Its step scatters from glass to glass by 0.6 to 1.2 V, depending on the layer, so only the mean of many is a prediction. A state's shares are as the DFT code divides it among the atoms, and another division would give other shares.", "zero_of_the_shifts": "The blank only adds HfO₂ to HfO₂, which should shift nothing, yet its vacuum step lies 0.26 ± 0.05 V from that of the stack with no layer, for an unknown cause. So the zero of these shifts is unsure by about that much, and those from the blank were mostly more negative than the measured ones.", "threshold_shift_of_all_cells_V": {"mean": -0.332, "standard_error": 0.071, "cells": 123, "mean_from_the_stack_with_no_layer": -0.061}, "r2SCAN": {"vacuum_step_hafnia_less_silica_eV": -0.655, "slab_gap_eV": 2.396, "highest_filled_state_shares": {"Si": 0.0, "O": 0.94, "Hf": 0.06, "Ta": 0.0, "Mo": 0.0}, "lowest_empty_state_shares": {"Si": 0.01, "O": 0.4, "Hf": 0.0, "Ta": 0.06, "Mo": 0.53}, "threshold_shift_V": -0.885, "largest_force_left_eV_per_angstrom": 0.072, "dopants": {"Mo": {"effective_coordination_number": 4.03, "oxygen_bond_angstrom": 1.796, "share_of_its_oxygens_on_Si": 0.12, "share_of_its_oxygens_on_Hf": 0.5}, "Ta": {"effective_coordination_number": 5.33, "oxygen_bond_angstrom": 1.961, "share_of_its_oxygens_on_Si": 0.13, "share_of_its_oxygens_on_Hf": 0.73}}, "Si_O_Si_bridges": 44, "oxygens_on_one_Si": 8, "O_O_bonds": 0}, "structure_from_the_learned_potentials": {"cell_angstrom": [10.5, 10.5, 31.0], "elements": "Si O Si O O O O Si Si Si O Si Si O O O O O Si O O O Si Si O O Si O O Si Si O Si O O O O O Si O O Si O O O O O Si Si O O O O Si Si O O O O O O Si Si O O O O Si O Si O O O Hf Hf O Hf Hf O Hf Hf O O O O O O O O O Hf Hf Hf O O O O O O O Hf Hf Hf Hf O O O O Hf O O O Hf O O Hf O O O O O Hf O O O O O Hf O O O O Hf O Hf Hf Hf Hf O O O O O Hf Ta O O Ta Ta O Ta O Ta O O O O O O O O O Ta O O O Mo O O Mo O O O", "tags": "11111001000011011001110101010110000100111000010100101100000111001011101122211121121121111122211112121112121211111212221211212212111211111211122111111111111111111111111111111", "positions_angstrom": [[6.408, 6.948, 10.043], [0.68, 8.885, 11.818], [2.942, 3.852, 12.417], [2.462, 8.466, 16.269], [7.278, 0.369, 10.268], [4.228, 0.771, 6.391], [3.615, 0.023, 8.746], [0.373, 5.395, 10.142], [8.544, 1.323, 6.507], [1.654, 8.799, 7.012], [7.317, 7.693, 6.489], [6.32, 3.353, 6.543], [7.997, 4.691, 11.068], [7.645, 3.715, 9.837], [10.498, 6.438, 8.933], [7.168, 6.074, 11.162], [9.582, 4.878, 10.966], [3.289, 8.769, 6.842], [4.272, 9.977, 7.361], [6.596, 8.459, 10.589], [0.551, 0.835, 12.683], [9.832, 6.917, 13.065], [1.027, 1.058, 6.223], [6.147, 3.258, 9.481], [3.034, 5.487, 8.408], [5.534, 2.285, 10.555], [7.544, 6.204, 7.131], [1.149, 6.34, 11.212], [8.376, 9.32, 8.372], [5.012, 1.62, 11.89], [6.678, 0.435, 14.012], [3.107, 3.1, 7.517], [0.102, 6.146, 7.353], [7.594, 2.522, 5.959], [7.888, 10.376, 6.091], [7.21, 9.912, 12.837], [9.104, 5.886, 6.824], [1.35, 9.315, 8.553], [0.434, 2.337, 13.303], [9.774, 0.072, 10.329], [1.367, 3.456, 12.522], [2.081, 4.222, 8.053], [1.308, 1.248, 7.828], [0.946, 4.78, 7.045], [2.177, 1.953, 5.444], [3.67, 2.399, 12.254], [8.712, 1.345, 8.152], [6.53, 9.88, 11.322], [7.343, 9.203, 7.092], [6.665, 4.953, 6.551], [0.728, 2.382, 14.873], [1.139, 9.95, 5.964], [5.032, 0.01, 11.61], [3.977, 5.449, 9.772], [8.544, 0.18, 9.276], [5.803, 9.532, 7.483], [6.145, 2.661, 8.022], [0.892, 7.412, 6.703], [7.179, 6.339, 8.71], [4.812, 7.664, 15.01], [1.203, 4.118, 9.483], [0.527, 10.433, 11.354], [2.012, 0.276, 8.94], [4.918, 3.121, 5.706], [3.346, 4.818, 11.153], [10.025, 1.533, 5.862], [1.77, 0.551, 10.489], [0.808, 7.381, 12.407], [5.205, 4.523, 9.377], [3.613, 2.255, 6.217], [4.768, 6.855, 9.988], [3.97, 1.914, 14.836], [2.076, 9.587, 23.707], [9.082, 7.915, 24.837], [0.343, 5.479, 23.229], [2.044, 6.199, 19.083], [9.063, 2.596, 22.655], [0.941, 2.142, 16.815], [9.092, 4.489, 23.734], [8.483, 0.519, 17.146], [4.346, 0.759, 16.541], [7.333, 6.67, 24.965], [6.187, 9.245, 20.586], [7.358, 1.046, 22.415], [5.58, 1.523, 24.411], [9.367, 2.662, 13.101], [0.758, 4.114, 17.955], [8.584, 5.873, 16.955], [2.088, 1.313, 20.891], [0.346, 8.082, 18.112], [3.823, 0.188, 24.244], [7.324, 0.187, 24.255], [5.58, 7.924, 24.83], [3.899, 6.237, 21.319], [3.821, 3.49, 22.208], [10.097, 7.368, 15.709], [0.155, 0.984, 22.396], [3.835, 9.11, 25.547], [8.884, 9.658, 21.18], [9.083, 1.519, 24.427], [0.218, 0.311, 20.375], [2.916, 6.856, 15.222], [3.693, 0.244, 20.384], [3.843, 5.482, 23.227], [0.324, 6.258, 21.326], [2.082, 1.523, 24.409], [7.301, 6.547, 21.379], [2.071, 7.016, 23.03], [9.473, 3.197, 18.961], [4.008, 0.877, 22.388], [1.592, 5.907, 16.431], [4.247, 1.036, 18.617], [2.067, 2.542, 22.605], [5.593, 4.496, 23.724], [0.673, 8.769, 20.898], [0.322, 0.185, 24.254], [5.573, 7.015, 23.025], [3.832, 6.668, 24.968], [7.585, 9.356, 16.346], [0.328, 9.105, 25.555], [6.162, 3.925, 14.827], [7.474, 0.348, 20.375], [7.322, 9.108, 25.556], [2.716, 3.237, 16.671], [2.092, 4.493, 23.726], [0.333, 6.664, 24.974], [7.325, 3.613, 22.182], [7.348, 5.48, 23.227], [9.372, 5.216, 19.235], [8.984, 2.015, 20.576], [7.178, 4.048, 18.875], [5.582, 9.588, 23.695], [5.59, 2.716, 18.858], [9.124, 10.454, 18.932], [10.486, 6.194, 17.687], [9.289, 7.723, 21.071], [5.598, 2.554, 22.63], [2.079, 7.919, 24.836], [9.221, 2.465, 17.101], [5.646, 1.732, 20.644], [0.345, 3.542, 22.166], [9.086, 7.012, 23.029], [9.076, 9.583, 23.71], [2.084, 7.285, 20.883], [5.497, 7.49, 20.987], [5.304, 2.568, 16.848], [5.576, 10.302, 14.999], [2.724, 4.814, 17.881], [7.524, 5.992, 18.601], [6.403, 6.964, 17.114], [4.358, 3.616, 15.379], [8.442, 7.501, 19.238], [7.771, 3.217, 14.006], [10.462, 0.108, 16.641], [3.695, 8.691, 20.768], [1.965, 10.015, 19.079], [8.827, 4.687, 14.678], [4.956, 9.312, 17.257], [4.01, 4.029, 18.979], [7.751, 1.327, 14.898], [1.916, 7.234, 13.562], [6.152, 1.751, 13.106], [1.35, 9.486, 17.384], [5.757, 6.593, 19.386], [7.021, 1.173, 18.449], [7.348, 4.003, 12.382], [6.012, 8.389, 16.18], [2.381, 0.623, 16.653], [7.471, 7.32, 14.609], [8.987, 6.534, 14.677], [0.5, 1.816, 18.897], [4.015, 5.376, 16.46], [3.433, 4.546, 13.844]]}, "structure_after_r2SCAN": {"cell_angstrom": [10.5, 10.5, 31.0], "elements": "Si O Si O O O O Si Si Si O Si Si O O O O O Si O O O Si Si O O Si O O Si Si O Si O O O O O Si O O Si O O O O O Si Si O O O O Si Si O O O O O O Si Si O O O O Si O Si O O O Hf Hf O Hf Hf O Hf Hf O O O O O O O O O Hf Hf Hf O O O O O O O Hf Hf Hf Hf O O O O Hf O O O Hf O O Hf O O O O O Hf O O O O O Hf O O O O Hf O Hf Hf Hf Hf O O O O O Hf Ta O O Ta Ta O Ta O Ta O O O O O O O O O Ta O O O Mo O O Mo O O O", "tags": "11111001000011011001110101010110000100111000010100101100000111001011101122211121121121111122211112121112121211111212221211212212111211111211122111111111111111111111111111111", "positions_angstrom": [[6.413, 6.944, 10.039], [0.714, 8.865, 11.777], [2.976, 3.82, 12.373], [2.578, 8.409, 16.168], [7.268, 0.386, 10.236], [4.228, 0.771, 6.391], [3.615, 0.023, 8.746], [0.388, 5.395, 10.138], [8.544, 1.323, 6.507], [1.654, 8.799, 7.012], [7.317, 7.693, 6.489], [6.32, 3.353, 6.543], [8.015, 4.703, 11.046], [7.667, 3.756, 9.787], [10.498, 6.438, 8.933], [7.181, 6.084, 11.16], [9.598, 4.892, 10.963], [3.289, 8.769, 6.842], [4.272, 9.977, 7.361], [6.61, 8.465, 10.535], [0.585, 0.799, 12.678], [9.925, 6.906, 13.072], [1.027, 1.058, 6.223], [6.167, 3.283, 9.469], [3.034, 5.487, 8.408], [5.564, 2.309, 10.541], [7.544, 6.204, 7.131], [1.196, 6.33, 11.181], [8.376, 9.32, 8.372], [5.042, 1.606, 11.855], [6.754, 0.424, 13.937], [3.107, 3.1, 7.517], [0.102, 6.146, 7.353], [7.594, 2.522, 5.959], [7.888, 10.376, 6.091], [7.263, 9.892, 12.767], [9.104, 5.886, 6.824], [1.35, 9.315, 8.553], [0.472, 2.322, 13.238], [9.768, 0.059, 10.332], [1.401, 3.44, 12.456], [2.081, 4.222, 8.053], [1.308, 1.248, 7.828], [0.946, 4.78, 7.045], [2.177, 1.953, 5.444], [3.688, 2.363, 12.205], [8.712, 1.345, 8.152], [6.542, 9.872, 11.279], [7.343, 9.203, 7.092], [6.665, 4.953, 6.551], [0.79, 2.392, 14.797], [1.139, 9.95, 5.964], [5.048, 0.0, 11.568], [3.989, 5.451, 9.758], [8.544, 0.18, 9.276], [5.803, 9.532, 7.483], [6.145, 2.661, 8.022], [0.892, 7.412, 6.703], [7.179, 6.339, 8.71], [4.922, 7.639, 14.892], [1.204, 4.11, 9.475], [0.537, 10.414, 11.342], [2.012, 0.276, 8.94], [4.918, 3.121, 5.706], [3.374, 4.794, 11.123], [10.025, 1.533, 5.862], [1.763, 0.568, 10.478], [0.868, 7.369, 12.384], [5.221, 4.542, 9.342], [3.613, 2.255, 6.217], [4.772, 6.856, 9.996], [4.054, 1.88, 14.752], [2.212, 9.519, 23.568], [9.218, 7.848, 24.699], [0.479, 5.411, 23.09], [2.165, 6.173, 18.958], [9.2, 2.534, 22.527], [1.06, 2.104, 16.725], [9.227, 4.422, 23.596], [8.605, 0.478, 17.04], [4.449, 0.717, 16.451], [7.468, 6.603, 24.826], [6.286, 9.216, 20.46], [7.487, 0.986, 22.28], [5.716, 1.456, 24.273], [9.414, 2.643, 12.987], [0.88, 4.08, 17.862], [8.717, 5.847, 16.782], [2.225, 1.268, 20.746], [0.476, 8.054, 18.06], [3.959, 0.12, 24.106], [7.46, 0.12, 24.117], [5.715, 7.856, 24.692], [4.029, 6.191, 21.183], [3.958, 3.432, 22.077], [10.21, 7.41, 15.672], [0.298, 0.927, 22.263], [3.97, 9.042, 25.409], [9.0, 9.595, 21.05], [9.218, 1.452, 24.289], [0.348, 0.259, 20.25], [3.038, 6.807, 15.119], [3.829, 0.189, 20.261], [3.979, 5.414, 23.089], [0.459, 6.2, 21.182], [2.217, 1.456, 24.271], [7.436, 6.496, 21.243], [2.207, 6.949, 22.892], [9.589, 3.168, 18.848], [4.129, 0.821, 22.256], [1.697, 5.85, 16.304], [4.375, 1.002, 18.502], [2.205, 2.474, 22.47], [5.729, 4.428, 23.586], [0.8, 8.728, 20.796], [0.458, 0.118, 24.116], [5.709, 6.948, 22.886], [3.968, 6.601, 24.829], [7.676, 9.341, 16.242], [0.464, 9.038, 25.417], [6.257, 3.916, 14.772], [7.599, 0.298, 20.25], [7.458, 9.041, 25.417], [2.836, 3.196, 16.58], [2.228, 4.426, 23.587], [0.469, 6.597, 24.836], [7.459, 3.555, 22.047], [7.483, 5.412, 23.088], [9.481, 5.196, 19.08], [9.106, 1.972, 20.455], [7.296, 4.023, 18.732], [5.717, 9.521, 23.557], [5.72, 2.678, 18.749], [9.25, 10.408, 18.816], [10.623, 6.186, 17.569], [9.421, 7.667, 20.943], [5.734, 2.496, 22.507], [2.214, 7.851, 24.697], [9.339, 2.43, 16.999], [5.772, 1.688, 20.52], [0.481, 3.483, 22.026], [9.221, 6.945, 22.891], [9.212, 9.515, 23.571], [2.208, 7.25, 20.763], [5.618, 7.443, 20.868], [5.413, 2.522, 16.745], [5.66, 10.267, 14.91], [2.837, 4.772, 17.79], [7.633, 5.972, 18.459], [6.52, 6.921, 17.001], [4.452, 3.578, 15.305], [8.547, 7.469, 19.098], [7.849, 3.206, 13.939], [10.579, 0.067, 16.526], [3.821, 8.642, 20.668], [2.104, 9.96, 18.961], [8.921, 4.663, 14.566], [5.046, 9.254, 17.164], [4.129, 3.977, 18.868], [7.838, 1.303, 14.811], [2.024, 7.232, 13.486], [6.199, 1.728, 13.048], [1.464, 9.44, 17.272], [5.88, 6.562, 19.26], [7.146, 1.143, 18.326], [7.36, 3.972, 12.325], [6.113, 8.357, 16.075], [2.488, 0.585, 16.563], [7.571, 7.324, 14.557], [9.074, 6.52, 14.695], [0.617, 1.774, 18.774], [4.128, 5.345, 16.375], [3.5, 4.513, 13.783]]}, "run_times": ["melt and quench of 2 cells with the learned potential PET-MAD, 64 runs (173 atoms): 2,261 to 5,002 s each on 4 vCPUs (AMD EPYC, Intel Xeon).", "r²SCAN relaxation, 128 runs (173 atoms): 143 to 1,154 s each on 16 vCPUs (AMD EPYC, Intel Xeon).", "HSE06 single point, 4 runs (173 atoms): 465 to 1,065 s each on 16 vCPUs (AMD EPYC, Intel Xeon)."]}